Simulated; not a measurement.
{"film": "Ir", "face": "Ir(100)", "precursor": "Ir(EtCp)(chd)", "co_reactants": ["O3", "H2"], "abbreviations": {"EtCpH": "1-ethylcyclopentadiene, C7H10", "EtCp": "ethylcyclopentadienyl, C7H9", "chd": "1,3-cyclohexadiene, C6H8", "C6H6": "benzene, C6H6"}, "about": "A calculated cycle of thermal atomic layer deposition (ALD), in growth on one face of the film itself, so it says nothing of nucleation on another material. Its values are calculated, and use a measurement only where they say so. The precursor and the process may never have been tried, and volatility wasn't calculated. * marks an adsorbed species, (g) a gas and (s) a solid. Formulas show which atoms are joined, and no multiple bonds.", "caveat": "In rev-vdW-DF2's tests of this slab with Cl, CO and an adatom, a finer k-mesh than the energies' moved an energy of adsorption by up to 0.009 eV (0.5%), a wider cell (where the site was the same) by 0.02 eV (0.9%), and more held layers by 0.06 eV (3.3%), where the percentages are of those energies' mean size. This face is as it was cut. A real clean Ir(100) takes on a denser, nearly hexagonal top layer, which many adsorbates undo, and which wasn't calculated.", "series": ["Thermal ALD on Ir(100) with O3 and then H2, in which the metal's precursor changes", "Thermal ALD on Ir(100) from Ir(EtCp)(chd), in which the co-reactant changes", "Thermal ALD from Ir(EtCp)(chd) and O3 and then H2, in which the film or its face changes"], "conditions": "Ir(EtCp)(chd) at 10 Pa for 2 s, then O3 at 100 Pa for 10 s, then H2 at 100 Pa for 10 s, each followed by 5 s in vacuum.", "method": {"slab": "The slab was cut from the crystal at rev-vdW-DF2's lattice (a = 3.859 Å), and is 7.7 Å thick, with its lowest 60% of atoms held. In rev-vdW-DF2 its surface energy is 22% above that of the lowest face that was tried, (111).", "dft": "Plane-wave PAW DFT in our DFT code. Each adsorbed fragment and each step was calculated alone on a slab about 11 to 14 Å wide. Learned potentials proposed poses and paths, and rev-vdW-DF2 gave the structures and the adsorbates' harmonic vibrations. r²SCAN+rVV10, optB88-vdW and RPBE are single points on those. optB88-vdW is close kin to rev-vdW-DF2, so their agreement shows little. RPBE has no dispersion, and can leave a molecule unbound on those structures, which acts as a false barrier to its landing, so its kinetics means little for bulky precursors.", "network": "The steps were listed by rule: the loss of each ligand, the scissions of small fragments, chosen transfers of H and of ligands, and the ways to volatile products. A step outside that list may be faster. A metal complex or silane that any of our cycles doses is taken only in the pose in which it lands, even where a step makes it on the face. Some have a form that is lower by 0.2 to about 2 eV, so such a step can be far too slow. A larger ligand breaks down only by the one or two routes that a rough search with the learned potential PET-MAD found easiest, and takes H in one order. That choice matters: for one Ru precursor, adding other cycles' carbon fragments cut the growth 7 to 600 times, and the precursor's own deposition thousands of times.", "rates": "Harmonic transition-state theory, on the adsorbates' own modes less a saddle's lowest, with those under 50 cm⁻¹ raised to that, and ideal gases with their full entropy. There's no tunnelling, and equivalent paths count once. Diffusion and a molecule's landing in its adsorbed state are assumed to have no barrier. An atom joins or leaves a solid, with no barrier, as a bare adatom. On a flat face a lone one usually lies well above the solid, so the last ligand may leave more easily at a real step or island. A metal atom can also do so with one of the face's O, as at a kink, and in a further run with one halogen. Either can give etching, which may or may not be real. Where DFT's layers of a compound film's own elements, or of Al or Zn, gather into islands, atoms also pass straight between those and the solids, which can speed etching as well as growth, though a step's values are a lone adatom's. Other atoms first have to leave theirs.", "simulation": "Our own mean-field rate equations, with 15 sites a nm² and nothing fitted to measurements, ran from the clean face for up to 100 cycles. Residues can go on building up for thousands, so even a growth that isn't marked as still changing may later fall, or stop. By-products never return, one with a metal, Si or B but no C or H leaves no faster than its vapour pressure in that functional allows (where it isn't also a reactant, and the calculated solids and 100 Pa of O2 can make it up; RPBE's is often many powers of ten above the others', and can give false etching), and the face keeps its structure. In a cycle, residues stay on top and block the face, and a solid that their chemical potentials favour is only noted. The precursor was also run by itself, on the steps that all its cycles on this face share, and once more with its metal's carbides, nitrides, oxides and phosphides free to grow and one atomic layer of the film within reach. Any carbon of its own can also become graphite, with no barrier, in a third such run, and in no other. In those three its own O, and its N except on a nitride, are crowded as its other fragments are. No other solid has a surface of its own, so the model can miss the growth of an oxide that ends a real window. The cycles ended sooner only where they repeated exactly, or were very slow to integrate. Any others are marked as still changing if their deposit varied by over 5% plus 0.005 atoms a nm² in the last 30, unless they swing. A swing's mean can depend on the time steps. Bare foreign adatoms that are under 1e-20 a site name no solid, unless the face also holds islands of them, or bare carbon chains.", "crowding": "A fragment's binding weakens as in DFT's layers of it, or of one with the same two or more atoms other than H, and steeply beyond the densest, which a small cell can make too sharp for a large ligand. Any other, and NH3, is raised by the layer's spreading pressure times its van der Waals footprint, and if it's volatile by at most its binding. Any attraction in DFT's layers is left out, unless single atoms gather into islands. A gas with a calculated vapour pressure counts as volatile above 1e-4 Pa, a sharp switch that can itself start or stop the growth. Only this cycle's own layers lend their curves, so another cycle on this face may crowd the same fragment differently. A molecule that may lie on top of the layer takes almost no room, so one that evaporates slowly can pile up past a layer. A metal complex's saddle is raised as its reactants are, and any other by the mean of its two sides. There are no hydrogen bonds between unlike species, so NH3 and H2O are hindered too much. In 5678 of our rev-vdW-DF2 calculations of a fragment or a saddle in a layer of another, made after this rule was chosen, the mean rise was 0.52 eV, and 0.80 eV by this rule, whose mean error was 0.50 eV (77% of the rises' mean size). 40% of those layers were of O, CO, Cl or F, and 75% on pure metals. A full layer can jam, since a step's products need their whole size in it, which can give a false lack of growth. Growth can be very sensitive to those sizes: making one residue 7% smaller cut one cycle's a hundredfold, and giving fragments that differ only in H their own sizes, in place of one, moved some onsets by over 200 K, in several functionals alike. The model also assumes that H crowds only H, that bare metal atoms crowd only each other, that a co-reactant's own O, N, halogen, Si, B, Al or Zn species crowd only each other (but for O beside a halide or oxide precursor), and that all the rest crowd each other. In DFT's layers those groups do crowd each other. The assumption stands in for a real layer's defects and for reactions on top of it, so the groups' amounts can add up to more than a real face holds. One further run has a single group. Where a layer was calculated in two cells, and its lone fragment binds more strongly in the wider one than in the narrower, that gain is left out, as is any smaller repulsion."}, "checks_against_measurements": ["This model missed our pass mark against published processes (70% of each outcome right, and temperatures within 50 K, better than guessing their median and 75% in order). So did an earlier version, whose cases guided its changes. It ran at its own doses, on flat faces, and is fitted to no case, but wasn't built blind to any. Growth counted, self-limited or not, at any temperature that the paper tried, unless one foreign solid stayed favoured. The figures are rev-vdW-DF2's. Its new cases are too few for a pass. Of 6 processes that grew the metal, it grew it in 3, but all of those are just old cases with one more dose. In 6 that grew an oxide or a nitride, it grew no metal, but nothing else either. For 7 precursors, its temperatures of decomposition were a mean 219 K from the published ones (42% of the absolute temperature; +162 K with its sign), or 120 K (23%; +40 K) if their carbon can become graphite, against 85 K for guessing their median. Many of the published ones are only upper bounds, and one is disputed. On the old cases, which are no test of the changes, it grew the metal in 19 of the 24 that did (RPBE in 4, and rev-vdW-DF2 in 2 if every adsorbate crowds every other), and wrongly in 3 of the 11 that didn't. It was off by 78 K (16%; +58 K) in 18 lowest reported temperatures of growth, against 47 K for guessing, and by 267 K (50%; +255 K) in 8 of decomposition, or 126 K (24%; +37 K) with graphite, against 86 K. Temperatures outside 50 to 650 °C count as those ends, and without graphite 9 of the 15 precursors didn't decompose below 650 °C. Most of the processes that grew the metal burn the ligands of Ru, Rh or Ir, and none confirms the model's growth from a chloride, or of a silicide or an aluminide.", "The model also missed our pass mark on published processes for Co, Cu, Ni, Pt, W and four nitrides, with no silicide or aluminide among them. They were listed beforehand, but the model was then changed after runs on closely related cycles, and a few weren't calculated. In rev-vdW-DF2 it grew the metal in 13 of 15 that did (7 if every adsorbate crowds every other, and 4 in RPBE), though two of those were only a Cu precursor's own decomposition. The count stayed at 13 until more of nitrogen's steps were added, which made it 14, but that came after these results had been seen, so the gain is no test. It grew the metal in just 2 of 12 more that had been set aside as poorer tests. It grew a conducting nitride in 2 of 10 that did, and only from 450 °C. Of 28 that gave an oxide, another nitride or nothing, it wrongly grew the conductor in 11 (4 with that crowding), and nothing in 14. With O₂ or O₃ as the only co-reactant, all 12 processes of Co, Cu, Ni and W really gave oxides, but it gave the metal in 7. It was off by a mean 122 K (23% of the absolute temperature; +89 K with its sign) in 11 lowest reported temperatures of growth, most of all on the nitrides, against 79 K for guessing their median. In 11 temperatures of decomposition, many only bounds and none on Cu or Ni, it was off by 264 K (51%; +264 K), or 135 K (26%; +84 K) with graphite, against 66 K. Those figures count as 650 °C the 2 that didn't grow below that, and the 7 that didn't decompose (1 with graphite).", "Against the tabulated enthalpies of 26 whole reactions of 12 precursors (halides, carbonyls and RuO₄), for each molecule of precursor, the mean absolute error was 1.57 eV (47% of the mean size) in rev-vdW-DF2, 1.59 (47%) in r²SCAN+rVV10, 1.94 (57%) in optB88-vdW and 1.76 (52%) in RPBE. Every one was too far uphill in every method, so the methods' spread doesn't show this error. VASP repeated three of them in all but RPBE, and was a further 0.05 to 0.36 eV uphill (2% to 13% of the error). In rev-vdW-DF2, 93 differences between them of over 0.3 eV (5.1 on average) were 15% off, and 95% had the right sign. So rev-vdW-DF2 missed our pass mark (0.5 eV and 15%). For 3 that burn two precursors' ligands, the mean absolute error was 5.53 eV (8.9% of the mean size) in rev-vdW-DF2, 4.46 (7.1%) in r²SCAN+rVV10, 5.67 (9.1%) in optB88-vdW and 4.88 (7.8%) in RPBE. So rev-vdW-DF2 missed our pass mark (the same).", "Against 15 barriers of small molecules on Ru, Rh, Ir and NiAl, derived from measurements (three are those of functionals that match molecular beams, one of them RPBE), the mean absolute error was 0.41 eV (46% of the mean size) in rev-vdW-DF2, 0.50 (55%) in r²SCAN+rVV10, 0.35 (39%) in optB88-vdW and 0.16 (18%) in RPBE. On average rev-vdW-DF2 put the 7 from the gas 0.56 eV (77%) too low, the 5 splittings on the surface 0.29 eV (31%) too low and the 3 recombinations 0.28 eV (22%) too high. In rev-vdW-DF2, 29 differences between them of over 0.2 eV (0.87 on average) were 58% off, and 86% had the right sign. So rev-vdW-DF2 missed our pass mark (0.2 eV and 25%, with differences under 50% off and 85% right in sign). RPBE met it. Trends between faces are barely tested. No measured case had a halogen, a precursor or a large ligand, or was on Mo or a silicide.", "Against 9 binding energies of H, O and small molecules on Ru, Rh and Ir, derived from measurements, the mean absolute error was 0.33 eV (29% of the mean size) in rev-vdW-DF2, 0.49 (43%) in r²SCAN+rVV10, 0.33 (29%) in optB88-vdW and 0.29 (25%) in RPBE. In rev-vdW-DF2, all of them were too strong. RPBE's error is mostly that of NH₃ and two alkanes, which it binds too weakly or not at all. In rev-vdW-DF2, 7 differences between them of over 0.2 eV (0.61 on average) were 25% off, and 100% had the right sign. So rev-vdW-DF2 missed our pass mark (0.2 eV and 25%, with differences under 50% off and 85% right in sign). Trends between faces are barely tested. No measured case had a halogen, a precursor or a large ligand, or was on Mo or a compound."], "this_network": {"fragments": 144, "steps": {"with a saddle": 229, "with no saddle on their lowest proposed path": 1, "with an estimated top": 7, "dropped, since a fragment of theirs falls apart by itself": 2, "left out for want of a value": 1}, "layers": 12, "left_out": ["C2H5* → CH3* + CH2*"]}, "how_steps_are_given": "Each functional's list is the reaction energy and the barrier (electronic, in eV), and log10 of the rate constant per second at 200, 300 and 400 °C. All are for the bare face, and count from reactants that lie apart, so crowding changes them. A rate is the constant times each reactant's coverage, and a landing's is for one site at its dose's pressure. The bonds and the prefactor are rev-vdW-DF2's, and the prefactor goes with the electronic barrier at 300 °C. The lists of fastest steps rank only scissions, chosen transfers and desorption, and not additions or most other reverse steps, which may be faster.", "cycle": {"simulation": "rev-vdW-DF2's at 200 °C", "outcome": "self-limited growth", "its last cycle's balance for each Ir atom, to two figures, without traces but with side reactions, which an endless supply of gas can make huge": "Ir(EtCp)(chd)(g) + 7.4e+06 O3(g) + 2.1 H2(g) → Ir(s) + 0.91 C6H6(g) + 7.5 CO2(g) + 1.1e+07 O2(g) + 7.8 H2O(g)", "doubt": "For its gases to leave at 200 °C, the model's crowding has to weaken their binding: C6H6's by at least 1.4 eV. On a real face they may stay, or react in another way.", "route": "One closed route along that cycle's net flows, for one unit of Ir. Others run beside it, so its net reaction needn't be the balance. On balance this route takes up no H2.", "net": {"reaction": "Ir(EtCp)(chd)(g) + 39/2 O3(g) → Ir(s) + C6H6(g) + 7 CO2(g) + 39/2 O2(g) + 11/2 H2O(g)", "electronic energy, and free energy at 200, 300 and 400 °C with each gas at 1 bar, in eV": {"rev-vdW-DF2": [-66.84, -75.28, -77.1, -78.87], "r²SCAN+rVV10": [-75.99, -84.43, -86.25, -88.03], "optB88-vdW": [-67.91, -76.36, -78.18, -79.95], "RPBE": [-69.64, -78.08, -79.9, -81.68]}, "agreement": "The functionals agree on the sign at 300 °C, where they differ by up to 9.15 eV, or 11% of its mean size.", "by_other_methods": {"about": "Enthalpy at 298 K, partly from measurement. The gases and the solid's free atoms are in each method, in Gaussians, with rev-vdW-DF2's vibrations. The atoms condense by their elements' measured enthalpies of sublimation (CRC Handbook, 2000), and a compound forms from its elements in rev-vdW-DF2. It has no spin–orbit coupling, whose lowering of a heavy atom would put deposition further downhill. No rate or simulation uses it. Against the tabulated enthalpies of 12 reductions of gaseous halides and oxides by H₂, the mean absolute error was 0.46 eV (20% of the mean size) in ωB97M-V, 0.55 (23%) in ωB97M(2) and 0.35 (15%) in CCSD(T). So ωB97M-V missed our pass mark (0.5 eV and 15%). On the 26 reactions by which the slabs' methods were checked, the mean absolute error was 0.72 eV (21% of the mean size) in ωB97M-V, 0.85 (25%) in ωB97M(2) and 0.32 (9.4%) in CCSD(T). On the 3 that burn ligands, the mean absolute error was 1.68 eV (2.7% of the mean size) in ωB97M-V, 1.68 (2.7%) in ωB97M(2) and 0.32 (2.1%) in CCSD(T) (on the 1 that gave a value). No scored case had Rh or Ir.", "enthalpy_at_25_°C_eV": {"CCSD(T)": -73.54, "ωB97M-V": -79.51, "ωB97M(2)": -78.05}}}, "doses": [{"dose": "Ir(EtCp)(chd)", "sum": "Ir(EtCp)(chd)(g) → Ir(s) + C6H6(g) + CHCCHCHC* + 1/2 CCHCHC* + 7/2 H2(g)", "steps": [{"step": "Ir(EtCp)(chd)(g) → Ir(EtCp)(chd)*", "rev-vdW-DF2": [-1.62, 0.0, 3.6, 3.6, 3.5], "r²SCAN+rVV10": [-1.98, 0.0, 3.6, 3.6, 3.5], "optB88-vdW": [-1.7, 0.0, 3.6, 3.6, 3.5], "RPBE": [0.07, 0.07, -2.3, -2.0, -1.8]}, {"step": "Ir(EtCp)(chd)* → Ir(chd)* + (EtCp)*", "note": "Its top isn't a converged saddle, but is held where a learned potential's was.", "rev-vdW-DF2": [-4.15, 11.4, 11.6, 11.7], "r²SCAN+rVV10": [-4.49, 0.1, 12.1, 12.1, 12.2], "optB88-vdW": [-4.03, 0.26, 10.4, 10.7, 11.0], "RPBE": [-3.46, 0.49, 8.0, 8.7, 9.3], "log10_prefactor": 13.0}, {"step": "Ir(chd)* → Ir(cyclo[CH2CHCHCHCHCH])* + H*", "rev-vdW-DF2": [-0.42, 0.44, 8.8, 9.3, 9.6], "r²SCAN+rVV10": [-0.53, 0.36, 9.7, 10.0, 10.2], "optB88-vdW": [-0.35, 0.57, 7.5, 8.2, 8.7], "RPBE": [-0.26, 1.09, 1.8, 3.5, 4.7], "bonds_at_the_saddle": "C–H 1.59 Å", "log10_prefactor": 13.1}, {"step": "(EtCp)* → cyclo[C(CH2CH2)CHCHCHCH]* + H*", "rev-vdW-DF2": [-0.48, 0.44, 8.6, 9.1, 9.6], "r²SCAN+rVV10": [-0.63, 0.37, 9.4, 9.8, 10.1], "optB88-vdW": [-0.4, 0.55, 7.5, 8.2, 8.8], "RPBE": [-0.1, 0.78, 5.0, 6.2, 7.0], "bonds_at_the_saddle": "C–H 1.44 Å", "log10_prefactor": 13.0}, {"step": "cyclo[C(CH2CH2)CHCHCHCH]* → cyclo[C(CH2CH)CHCHCHCH]* + H*", "rev-vdW-DF2": [-0.5, 0.14, 12.5, 12.6, 12.6], "r²SCAN+rVV10": [-0.61, 0.08, 13.0, 13.1, 13.0], "optB88-vdW": [-0.41, 0.22, 11.6, 11.8, 12.0], "RPBE": [-0.41, 0.21, 11.7, 11.9, 12.1], "bonds_at_the_saddle": "C–H 1.50 Å", "log10_prefactor": 13.8}, {"step": "Ir(cyclo[CH2CHCHCHCHCH])* → Ir* + cyclo[CH2CHCHCHCHCH]*", "rev-vdW-DF2": [-0.63, 5.5, 6.6, 7.4], "r²SCAN+rVV10": [-0.69, 0.57, 6.7, 7.5, 8.2], "optB88-vdW": [-0.6, 0.75, 4.7, 5.9, 6.8], "RPBE": [0.01, 1.45, -2.8, -0.2, 1.5], "bonds_at_the_saddle": "Ir–C 3.10 Å", "log10_prefactor": 12.5}, {"step": "cyclo[C(CH2CH)CHCHCHCH]* → cyclo[C(CH2C)CHCHCHCH]* + H*", "rev-vdW-DF2": [-0.14, 7.3, 8.3, 9.1], "r²SCAN+rVV10": [-0.25, 0.63, 7.6, 8.6, 9.3], "optB88-vdW": [-0.1, 0.72, 6.7, 7.8, 8.7], "RPBE": [-0.1, 0.71, 6.8, 7.9, 8.7], "bonds_at_the_saddle": "C–H 1.41 Å", "log10_prefactor": 14.1}, {"step": "cyclo[C(CH2C)CHCHCHCH]* → CHCHCHCHCCH2C*", "rev-vdW-DF2": [0.38, 1.09, 1.7, 3.7, 5.1], "r²SCAN+rVV10": [0.2, 1.07, 1.9, 3.9, 5.2], "optB88-vdW": [0.49, 1.14, 1.2, 3.2, 4.7], "RPBE": [0.51, 1.13, 1.3, 3.3, 4.7], "bonds_at_the_saddle": "C–C 1.97 Å", "log10_prefactor": 13.3}, {"step": "cyclo[CH2CHCHCHCHCH]* → C6H6* + H*", "rev-vdW-DF2": [0.59, 7.9, 8.9, 9.6], "r²SCAN+rVV10": [-0.79, 0.56, 8.3, 9.2, 9.8], "optB88-vdW": [-0.61, 7.1, 8.2, 9.0], "RPBE": [-0.57, 0.66, 7.2, 8.3, 9.0], "bonds_at_the_saddle": "C–H 1.33 Å", "log10_prefactor": 14.1}, {"step": "CHCHCHCHCCH2C* → CHCCHCHCCH2C* + H*", "rev-vdW-DF2": [0.13, 11.7, 11.9, 12.1], "r²SCAN+rVV10": [-0.7, 11.3, 11.6, 11.7], "optB88-vdW": [-0.69, 0.12, 11.7, 11.9, 12.1], "RPBE": [-0.7, 0.09, 12.1, 12.2, 12.3], "bonds_at_the_saddle": "C–H 1.35 Å", "log10_prefactor": 13.0}, {"step": "CHCCHCHCCH2C* → CHCCHCHC* + CH2C*", "rev-vdW-DF2": [0.19, 1.16, 2.2, 4.3, 5.7], "r²SCAN+rVV10": [0.15, 1.24, 1.4, 3.6, 5.2], "optB88-vdW": [0.26, 1.11, 2.8, 4.7, 6.1], "RPBE": [0.14, 1.1, 2.9, 4.8, 6.2], "bonds_at_the_saddle": "C–C 2.50 Å", "log10_prefactor": 14.5}, {"step": "C6H6* → C6H6(g)", "rev-vdW-DF2": [3.11, 3.11, -15.5, -9.8, -5.8], "r²SCAN+rVV10": [3.58, 3.58, -20.5, -13.9, -9.3], "optB88-vdW": [2.9, 2.9, -13.3, -8.0, -4.3], "RPBE": [1.42, 1.42, 2.5, 5.0, 6.8], "log10_prefactor": 17.5}, {"step": "CH2C* → CHC* + H*", "rev-vdW-DF2": [-0.34, 0.41, 9.7, 10.2, 10.6], "r²SCAN+rVV10": [-0.43, 0.37, 10.1, 10.6, 10.9], "optB88-vdW": [-0.3, 0.44, 9.3, 9.9, 10.4], "RPBE": [-0.23, 0.5, 8.7, 9.5, 10.0], "bonds_at_the_saddle": "C–H 1.44 Å", "log10_prefactor": 13.8}, {"step": "2 CHC* → CCHCHC*", "times": "1/2", "rev-vdW-DF2": [0.29, 1.6, -4.2, -1.2, 0.9], "r²SCAN+rVV10": [0.35, 1.71, -5.4, -2.2, 0.0], "optB88-vdW": [0.3, 1.59, -4.2, -1.2, 0.9], "RPBE": [0.27, 1.64, -4.6, -1.6, 0.6], "bonds_at_the_saddle": "C–C 2.00 Å", "log10_prefactor": 12.8}, {"step": "2 H* → H2*, with no saddle by assumption", "times": "7/2", "note": "Many starts of H2* fell apart as they relaxed on the learned potential PET-MAD, so the simulation lets it split and rejoin with no saddle, beside any path that has one. DFT didn't test that.", "reaction_energy_eV": {"rev-vdW-DF2": 1.24, "r²SCAN+rVV10": 1.51, "optB88-vdW": 1.13, "RPBE": 1.04}}, {"step": "H2* → H2(g)", "times": "7/2", "rev-vdW-DF2": [0.05, 0.05, 11.7, 11.6, 11.6], "r²SCAN+rVV10": [0.07, 0.07, 11.5, 11.5, 11.4], "optB88-vdW": [0.06, 0.06, 11.5, 11.5, 11.5], "RPBE": [-0.03, 0.0, 12.6, 12.3, 12.2], "log10_prefactor": 12.1}, {"step": "Ir* → Ir(s)", "reaction_energy_eV": {"rev-vdW-DF2": -0.85, "r²SCAN+rVV10": -0.91, "optB88-vdW": -0.74, "RPBE": -0.7}}]}, {"dose": "O3", "sum": "CHCCHCHC* + 1/2 CCHCHC* + 39/2 O3(g) → 7 CO2(g) + 39/2 O2(g) + 2 H2O(g) + 7/2 O*", "steps": [{"step": "O3(g) → O2* + O*", "times": "39/2", "note": "No minimum was found for O3*, whose pieces stand for it.", "rev-vdW-DF2": [-5.43, 0.0, 5.1, 5.0, 5.0], "r²SCAN+rVV10": [-5.93, 0.0, 5.1, 5.0, 5.0], "optB88-vdW": [-5.52, 0.0, 5.1, 5.0, 5.0], "RPBE": [-4.49, 0.0, 5.1, 5.0, 5.0]}, {"step": "O2* → O2(g)", "times": "39/2", "rev-vdW-DF2": [2.0, 2.0, -4.0, -0.4, 2.1], "r²SCAN+rVV10": [1.94, 1.94, -3.5, 0.0, 2.5], "optB88-vdW": [2.02, 2.02, -4.3, -0.6, 1.9], "RPBE": [1.32, 1.32, 3.2, 5.5, 7.1], "log10_prefactor": 17.1}, {"step": "CHCCHCHC* + O* → CHCCHCHCO*", "rev-vdW-DF2": [-0.11, 0.68, 5.8, 7.1, 8.0], "r²SCAN+rVV10": [0.01, 0.82, 4.3, 5.8, 6.9], "optB88-vdW": [-0.13, 0.6, 6.6, 7.8, 8.5], "RPBE": [-0.33, 0.59, 6.8, 7.9, 8.6], "bonds_at_the_saddle": "C–O 2.02 Å", "log10_prefactor": 13.0}, {"step": "CHCCHCHCO* → CHCHCCH* + CO*", "rev-vdW-DF2": [-0.88, 0.35, 9.8, 10.4, 10.8], "r²SCAN+rVV10": [-1.03, 0.3, 10.4, 10.9, 11.2], "optB88-vdW": [-0.89, 0.37, 9.5, 10.2, 10.7], "RPBE": [-0.98, 0.34, 9.9, 10.5, 10.9], "bonds_at_the_saddle": "C–C 1.73 Å", "log10_prefactor": 13.5}, {"step": "CHCHCCH* + O* → CHCHCCHO*", "rev-vdW-DF2": [0.0, 1.12, 1.0, 3.1, 4.6], "r²SCAN+rVV10": [-0.09, 1.17, 0.5, 2.7, 4.3], "optB88-vdW": [-0.01, 1.08, 1.5, 3.5, 5.0], "RPBE": [0.04, 1.14, 0.9, 3.0, 4.5], "bonds_at_the_saddle": "C–O 2.17 Å", "log10_prefactor": 13.0}, {"step": "CHCHCCHO* → CHCHCCO* + H*", "rev-vdW-DF2": [0.07, 0.73, 8.1, 9.2, 10.0], "r²SCAN+rVV10": [0.16, 0.89, 6.4, 7.8, 8.8], "optB88-vdW": [0.1, 0.74, 8.0, 9.1, 9.9], "RPBE": [-0.14, 0.48, 10.8, 11.5, 11.9], "bonds_at_the_saddle": "C–H 1.58 Å", "log10_prefactor": 15.6}, {"step": "CHCHCCO* → CHCHC* + CO*", "rev-vdW-DF2": [-0.62, 0.45, 8.8, 9.7, 10.2], "r²SCAN+rVV10": [-0.75, 0.41, 9.2, 10.0, 10.5], "optB88-vdW": [-0.68, 0.44, 9.0, 9.8, 10.3], "RPBE": [-0.78, 0.45, 8.9, 9.7, 10.2], "bonds_at_the_saddle": "C–C 1.94 Å", "log10_prefactor": 13.6}, {"step": "CCHCHC* + O* → CCHCHCO*", "times": "1/2", "rev-vdW-DF2": [-0.09, 1.01, 1.8, 3.6, 4.9], "r²SCAN+rVV10": [0.03, 1.08, 1.0, 3.0, 4.4], "optB88-vdW": [-0.21, 0.92, 2.7, 4.4, 5.6], "RPBE": [-0.31, 1.05, 1.4, 3.3, 4.7], "bonds_at_the_saddle": "C–O 2.13 Å", "log10_prefactor": 12.5}, {"step": "CCHCHCO* → CHCHC* + CO*", "times": "1/2", "rev-vdW-DF2": [-0.69, 0.79, 5.3, 6.8, 7.8], "r²SCAN+rVV10": [-0.83, 0.75, 5.7, 7.1, 8.0], "optB88-vdW": [-0.7, 0.82, 5.0, 6.5, 7.5], "RPBE": [-0.8, 0.77, 5.5, 6.9, 7.9], "bonds_at_the_saddle": "C–C 1.65 Å", "log10_prefactor": 13.7}, {"step": "CHCHC* + O* → CHCHCO*", "times": "3/2", "rev-vdW-DF2": [-0.12, 0.76, 4.9, 6.2, 7.2], "r²SCAN+rVV10": [-0.05, 0.88, 3.6, 5.2, 6.3], "optB88-vdW": [-0.09, 0.78, 4.6, 6.0, 7.0], "RPBE": [-0.29, 0.82, 4.2, 5.7, 6.8], "bonds_at_the_saddle": "C–O 2.00 Å", "log10_prefactor": 12.9}, {"step": "CHCHCO* → C2H2* + CO*", "times": "3/2", "rev-vdW-DF2": [-1.49, 0.05, 12.3, 12.4, 12.5], "r²SCAN+rVV10": [-1.59, 0.04, 12.5, 12.6, 12.6], "optB88-vdW": [-1.53, 0.07, 12.2, 12.3, 12.3], "RPBE": [-1.63, 0.05, 12.3, 12.4, 12.5], "bonds_at_the_saddle": "C–C 1.70 Å", "log10_prefactor": 12.9}, {"step": "C2H2* + O* → CHCHO*", "times": "3/2", "rev-vdW-DF2": [0.42, 1.32, -1.3, 1.1, 2.9], "r²SCAN+rVV10": [0.38, 1.36, -1.8, 0.8, 2.6], "optB88-vdW": [0.41, 1.33, -1.4, 1.1, 2.8], "RPBE": [0.44, 1.35, -1.7, 0.8, 2.6], "bonds_at_the_saddle": "C–O 1.91 Å", "log10_prefactor": 12.7}, {"step": "CHCHO* → HCO* + CH*", "times": "3/2", "rev-vdW-DF2": [-0.62, 1.0, 3.1, 4.8, 6.1], "r²SCAN+rVV10": [1.11, 1.9, 3.9, 5.3], "optB88-vdW": [-0.52, 1.01, 3.0, 4.8, 6.1], "RPBE": [-0.6, 0.88, 4.4, 5.9, 7.0], "bonds_at_the_saddle": "C–C 1.88 Å", "log10_prefactor": 13.7}, {"step": "HCO* → CO* + H*", "times": "3", "rev-vdW-DF2": [-0.87, 0.71, 7.1, 8.4, 9.3], "r²SCAN+rVV10": [-0.95, 0.84, 5.7, 7.2, 8.3], "optB88-vdW": [-0.91, 0.65, 7.7, 8.9, 9.7], "RPBE": [-1.19, 0.41, 10.3, 11.0, 11.5], "bonds_at_the_saddle": "C–H 1.17 Å", "log10_prefactor": 14.6}, {"step": "CO* + O* → CO2*", "times": "7", "rev-vdW-DF2": [0.86, 0.95, 2.3, 4.0, 5.2], "r²SCAN+rVV10": [0.84, 1.04, 1.4, 3.3, 4.6], "optB88-vdW": [0.95, 1.0, 1.4, 3.2, 4.5], "RPBE": [1.14, 1.14, -0.6, 1.6, 3.1], "bonds_at_the_saddle": "C–O 1.71 Å", "log10_prefactor": 12.4}, {"step": "CO2* → CO2(g)", "times": "7", "rev-vdW-DF2": [0.3, 0.3, 13.0, 13.1, 13.1], "r²SCAN+rVV10": [0.59, 0.59, 10.5, 11.6, 12.3], "optB88-vdW": [0.24, 0.24, 13.0, 13.1, 13.1], "RPBE": [-0.64, 0.0, 13.0, 13.1, 13.1], "log10_prefactor": 15.7}, {"step": "CH* + O* → HCO*", "times": "3/2", "rev-vdW-DF2": [0.26, 0.91, 2.9, 4.6, 5.8], "r²SCAN+rVV10": [0.32, 1.0, 1.9, 3.8, 5.1], "optB88-vdW": [0.23, 0.84, 3.7, 5.2, 6.3], "RPBE": [0.28, 0.93, 2.7, 4.4, 5.7], "bonds_at_the_saddle": "C–O 1.99 Å", "log10_prefactor": 12.6}, {"step": "H* + O* → OH*", "times": "4", "rev-vdW-DF2": [-0.02, 0.82, 5.0, 6.5, 7.5], "r²SCAN+rVV10": [-0.02, 0.93, 3.8, 5.5, 6.7], "optB88-vdW": [-0.04, 0.86, 4.6, 6.1, 7.2], "RPBE": [-0.07, 0.84, 4.8, 6.2, 7.3], "bonds_at_the_saddle": "O–H 1.40 Å", "log10_prefactor": 13.6}, {"step": "2 OH* → H2O* + O*", "times": "2", "rev-vdW-DF2": [0.47, 0.47, 9.8, 10.8, 11.4], "r²SCAN+rVV10": [0.59, 0.59, 8.5, 9.7, 10.6], "optB88-vdW": [0.47, 0.47, 9.8, 10.8, 11.3], "RPBE": [0.35, 0.35, 10.9, 11.2, 11.5], "bonds_at_the_saddle": "O–H 1.22 Å, H–O 1.22 Å", "log10_prefactor": 14.9}, {"step": "H2O* → H2O(g)", "times": "2", "rev-vdW-DF2": [0.56, 0.56, 9.5, 10.3, 10.9], "r²SCAN+rVV10": [0.72, 0.72, 7.8, 9.0, 9.7], "optB88-vdW": [0.56, 0.56, 9.5, 10.3, 10.9], "RPBE": [0.14, 0.14, 13.0, 13.1, 13.1], "log10_prefactor": 15.3}]}, {"dose": "H2", "sum": "7/2 H2(g) + 7/2 O* → 7/2 H2O(g)", "steps": [{"step": "H2(g) → H2*", "times": "7/2", "rev-vdW-DF2": [-0.05, 0.0, 5.8, 5.7, 5.7], "r²SCAN+rVV10": [-0.07, 0.0, 5.8, 5.7, 5.7], "optB88-vdW": [-0.06, 0.0, 5.8, 5.7, 5.7], "RPBE": [0.03, 0.03, 5.8, 5.7, 5.7]}, {"step": "H2* → 2 H*, with no saddle by assumption", "times": "7/2", "note": "Many starts of H2* fell apart as they relaxed on the learned potential PET-MAD, so the simulation lets it split and rejoin with no saddle, beside any path that has one. DFT didn't test that.", "reaction_energy_eV": {"rev-vdW-DF2": -1.24, "r²SCAN+rVV10": -1.51, "optB88-vdW": -1.13, "RPBE": -1.04}}, {"step": "H* + O* → OH*", "times": "7", "values": "as above"}, {"step": "2 OH* → H2O* + O*", "times": "7/2", "values": "as above"}, {"step": "H2O* → H2O(g)", "times": "7/2", "values": "as above"}]}]}, "competing_reactions": {"fastest_steps_of_each_reactant_and_ligand": {"Ir(EtCp)(chd)*": [{"step": "Ir(EtCp)(chd)* → Ir(chd)* + (EtCp)*", "values": "as above"}, {"step": "Ir(EtCp)(chd)* + H* → Ir(chd)* + EtCpH*", "note": "Its top isn't a converged saddle, but is held where a learned potential's was.", "rev-vdW-DF2": [-3.43, 0.13, 11.3, 11.4, 11.4], "r²SCAN+rVV10": [-3.65, 0.02, 12.4, 12.3, 12.2], "optB88-vdW": [-3.37, 0.25, 10.0, 10.3, 10.5], "RPBE": [-2.7, 0.52, 7.2, 7.9, 8.5], "log10_prefactor": 12.5}, {"step": "Ir(EtCp)(chd)* + O* → Ir(chd)* + cyclo[C(CH2CH3)(O)CHCHCHCH]*", "note": "Its top is the highest of several saddles.", "rev-vdW-DF2": [-3.45, 0.35, 9.1, 9.6, 10.0], "r²SCAN+rVV10": [-3.81, 0.28, 9.9, 10.3, 10.6], "optB88-vdW": [-3.34, 0.45, 8.1, 8.8, 9.3], "RPBE": [-2.74, 5.8, 6.9, 7.7], "bonds_at_the_saddle": "Ir–C 2.20 Å, C–O 4.00 Å", "log10_prefactor": 12.7}, {"step": "Ir(EtCp)(chd)* → Ir(EtCp)(chd)(g)", "rev-vdW-DF2": [1.62, 1.62, 0.9, 3.8, 5.8], "r²SCAN+rVV10": [1.98, 1.98, -2.9, 0.7, 3.2], "optB88-vdW": [1.7, 1.7, 0.1, 3.1, 5.2], "RPBE": [-0.07, 0.0, 13.0, 13.1, 13.1], "log10_prefactor": 18.1}], "H2*": [{"step": "H2* → 2 H*, with no saddle by assumption", "values": "as above"}, {"step": "H2* → H2(g)", "values": "as above"}], "(EtCp)*": [{"step": "(EtCp)* → cyclo[C(CH2CH2)CHCHCHCH]* + H*", "values": "as above"}, {"step": "(EtCp)* + O* → cyclo[C(CH2CH2)CHCHCHCH]* + OH*", "rev-vdW-DF2": [-0.51, 0.9, 3.7, 5.1, 6.1], "r²SCAN+rVV10": [-0.65, 0.86, 4.1, 5.4, 6.3], "optB88-vdW": [-0.43, 1.01, 2.5, 4.1, 5.2], "RPBE": [1.31, -0.6, 1.5, 3.0], "bonds_at_the_saddle": "C–H 1.37 Å, H–O 1.34 Å", "log10_prefactor": 13.0}], "chd*": [{"step": "chd* → cyclo[CH2CHCHCHCHCH]* + H*", "rev-vdW-DF2": [-0.93, 0.12, 12.5, 12.6, 12.6], "r²SCAN+rVV10": [-1.1, 0.04, 13.0, 13.1, 13.1], "optB88-vdW": [-0.86, 0.19, 11.8, 12.0, 12.1], "RPBE": [-0.76, 0.24, 11.3, 11.6, 11.8], "bonds_at_the_saddle": "C–H 1.39 Å", "log10_prefactor": 13.7}, {"step": "chd* → chd(g)", "rev-vdW-DF2": [2.98, 2.98, -13.1, -7.6, -3.8], "r²SCAN+rVV10": [3.4, 3.4, -17.4, -11.2, -6.8], "optB88-vdW": [2.84, 2.84, -11.6, -6.3, -2.7], "RPBE": [1.36, 1.36, 4.2, 6.7, 8.4], "log10_prefactor": 18.7}]}, "the_precursor_alone": {"about": "One dose and purge of the precursor on the clean face at 400 °C, in rev-vdW-DF2's simulation.", "gases_given_off_less_taken_up_per_nm2": {"H2(g)": 7.9, "Ir(EtCp)(chd)(g)": -1.4, "C6H6(g)": 0.34}, "left_on_each_nm2": {"CCCHCHCC*": 2.2, "CHCCHCHC*": 0.52, "C*": 0.23, "CCHCHC*": 0.057}, "one_of_its_routes": "Ir(EtCp)(chd)(g) → Ir(s) + C6H6(g) + 1/3 CCCHCHCC* + CHCCHCHC* + 11/3 H2(g)", "steps": [{"step": "Ir(EtCp)(chd)(g) → Ir(EtCp)(chd)*", "values": "as above"}, {"step": "Ir(EtCp)(chd)* → Ir(chd)* + (EtCp)*", "values": "as above"}, {"step": "Ir(chd)* → Ir(cyclo[CH2CHCHCHCHCH])* + H*", "values": "as above"}, {"step": "(EtCp)* → cyclo[C(CH2CH2)CHCHCHCH]* + H*", "values": "as above"}, {"step": "cyclo[C(CH2CH2)CHCHCHCH]* → cyclo[C(CH2CH)CHCHCHCH]* + H*", "values": "as above"}, {"step": "Ir(cyclo[CH2CHCHCHCHCH])* → Ir* + cyclo[CH2CHCHCHCHCH]*", "values": "as above"}, {"step": "cyclo[C(CH2CH)CHCHCHCH]* → cyclo[C(CH2C)CHCHCHCH]* + H*", "values": "as above"}, {"step": "cyclo[C(CH2C)CHCHCHCH]* → CHCHCHCHCCH2C*", "values": "as above"}, {"step": "cyclo[CH2CHCHCHCHCH]* → C6H6* + H*", "values": "as above"}, {"step": "CHCHCHCHCCH2C* → CHCCHCHCCH2C* + H*", "values": "as above"}, {"step": "CHCCHCHCCH2C* → CHCCHCHC* + CH2C*", "values": "as above"}, {"step": "C6H6* → C6H6(g)", "values": "as above"}, {"step": "CH2C* → CHC* + H*", "values": "as above"}, {"step": "CHC* → CH* + C*", "times": "1/3", "rev-vdW-DF2": [-0.58, 1.35, -0.8, 1.6, 3.3], "r²SCAN+rVV10": [-0.71, 1.35, -0.9, 1.6, 3.3], "optB88-vdW": [-0.47, 1.4, -1.4, 1.1, 2.9], "RPBE": [-0.56, 1.35, -0.8, 1.6, 3.3], "bonds_at_the_saddle": "C–C 1.95 Å", "log10_prefactor": 13.5}, {"step": "2 CHC* → CCHCHC*", "times": "1/3", "values": "as above"}, {"step": "CH* → C* + H*", "times": "1/3", "rev-vdW-DF2": [0.09, 1.03, 3.5, 5.2, 6.5], "r²SCAN+rVV10": [0.01, 1.06, 3.3, 5.0, 6.3], "optB88-vdW": [0.13, 1.09, 2.9, 4.8, 6.1], "RPBE": [0.14, 1.08, 3.0, 4.8, 6.1], "bonds_at_the_saddle": "C–H 1.46 Å", "log10_prefactor": 14.3}, {"step": "CCHCHC* + C* → CCHCHCC*", "times": "1/3", "rev-vdW-DF2": [0.43, 1.81, -6.1, -2.7, -0.4], "r²SCAN+rVV10": [0.5, 2.0, -8.0, -4.4, -1.7], "optB88-vdW": [0.3, 1.79, -5.9, -2.6, -0.2], "RPBE": [0.45, 1.8, -5.9, -2.6, -0.3], "bonds_at_the_saddle": "C–C 1.87 Å", "log10_prefactor": 13.2}, {"step": "CCHCHCC* + C* → CCCHCHCC*", "times": "1/3", "rev-vdW-DF2": [0.0, 1.39, -1.9, 0.7, 2.5], "r²SCAN+rVV10": [0.08, 1.5, -3.1, -0.3, 1.7], "optB88-vdW": [0.0, 1.34, -1.3, 1.2, 2.9], "RPBE": [0.02, 1.42, -2.1, 0.5, 2.3], "bonds_at_the_saddle": "C–C 2.22 Å", "log10_prefactor": 12.9}, {"step": "2 H* → H2*, with no saddle by assumption", "times": "11/3", "values": "as above"}, {"step": "H2* → H2(g)", "times": "11/3", "values": "as above"}, {"step": "Ir* → Ir(s)", "values": "as above"}]}, "by_thermodynamics": {"about": "Each reactant's most favourable overall reaction by itself or with the film, whatever its rate, among the calculated solids and this network's gases, by rev-vdW-DF2's free energy at 300 °C.", "Ir(EtCp)(chd)": {"reaction": "Ir(EtCp)(chd)(g) → Ir(s) + 35/4 C(s) + 17/4 CH4(g)", "electronic energy, and free energy at 200, 300 and 400 °C with each gas at 1 bar, in eV": {"rev-vdW-DF2": [-5.58, -7.75, -8.15, -8.54], "r²SCAN+rVV10": [-5.75, -7.93, -8.33, -8.71], "optB88-vdW": [-5.77, -7.94, -8.34, -8.73], "RPBE": [-4.66, -6.84, -7.24, -7.62]}, "agreement": "The functionals agree on the sign at 300 °C, where they differ by up to 1.10 eV, or 14% of its mean size."}, "O3": {"reaction": "3/2 Ir(s) + O3(g) → 3/2 IrO2(s)", "electronic energy, and free energy at 200, 300 and 400 °C with each gas at 1 bar, in eV": {"rev-vdW-DF2": [-5.52, -4.38, -4.16, -3.93], "r²SCAN+rVV10": [-6.27, -5.12, -4.9, -4.68], "optB88-vdW": [-5.96, -4.81, -4.59, -4.37], "RPBE": [-4.19, -3.04, -2.82, -2.6]}, "agreement": "The functionals agree on the sign at 300 °C, where they differ by up to 2.08 eV, or 51% of its mean size."}, "H2": "none"}, "decomposition_in_the_gas": {"method": "Single points in Gaussian bases in our DFT code, on PBE0-D3(BJ) structures, for the single steps that a search with the learned potential OrbMol-v2 found likeliest. Saddles have transition-state theory's rates, and bonds that break without one a ceiling, from rejoining at every collision. The rates are for 10 Pa of the vapour in 100 Pa of N2, and are forward ones alone, so less is lost where the products rejoin. Surfaces, chains and routes of several steps aren't counted, and can be far faster. Against 5 measured rates of silanes' and aluminium alkyls' eliminations at high pressure, the rates were off by a mean factor of 18.1 in ωB97M-V, 19.8 in PBE0-D3(BJ) and 86.0 in r²SCAN-D4. As free-energy barriers, in ωB97M-V, 8 differences between them of over 0.2 eV (0.68 on average) were 29% off, and 100% had the right sign. So ωB97M-V missed our pass mark (tenfold, with differences under 50% off and 85% right in sign). No transition metal's rate was checked, nor the slowing at low pressure. These rates aren't in the simulation.", "Ir(EtCp)(chd)": {"fastest_at_400_°C": "Ir(EtCp)(chd) → Ir(cyclo[C(CH2)CHCHCHCH])(chd) + CH3", "doubts": ["A cyclic diene can pass its hydrogens to the metal and on to another ligand, or lose them as H2, in several steps, which the total lacks."], "log10 of a ceiling on the calculated channels' forward rate per second at 200, 300 and 400 °C": {"ωB97M-V": [-18.8, -12.1, -7.4], "PBE0-D3(BJ)": [-17.1, -10.7, -6.2], "r²SCAN-D4": [-13.6, -7.8, -3.8], "ωB97M(2)": [-19.1, -12.3, -7.6], "CCSD(T)": [-18.1, -11.6, -7.0]}}, "O3": {"fastest_at_400_°C": "O3 → O2 + O", "log10 of a ceiling on the calculated channels' forward rate per second at 200, 300 and 400 °C": {"ωB97M-V": [0.5, 1.8, 2.7], "PBE0-D3(BJ)": [0.5, 1.8, 2.7], "r²SCAN-D4": [-1.4, 0.2, 1.4], "ωB97M(2)": [0.3, 1.6, 2.5], "CCSD(T)": [-1.6, 0.1, 1.3]}}, "H2": {"fastest_at_400_°C": "H2 → 2 H", "log10 of a ceiling on the calculated channels' forward rate per second at 200, 300 and 400 °C": {"ωB97M-V": [-39.8, -31.6, -25.8], "PBE0-D3(BJ)": [-38.0, -30.1, -24.5], "r²SCAN-D4": [-39.4, -31.3, -25.6], "ωB97M(2)": [-39.8, -31.6, -25.8], "CCSD(T)": [-40.2, -31.9, -26.1]}}}}, "simulated_growth": {"about": "Simulated every 25 °C. Growth is the metal's atoms a nm² in the last cycle, and counts from 0.15. It's unlimited, as in chemical vapour deposition, if it's over 30 or if a dose of the precursor by itself still deposits over a quarter as much after 200 to 1,900 s of it, on the shared steps, which lack any traps or routes that this cycle's add. That deposit may then still be changing, by tenfold or more. What one reactant deposits otherwise is named at about that share, and etching is a net loss of the metal. Such rates assume an endless supply of gas. Self-limited growth needn't be saturated, since the cycle may clear the residues that stop a reactant by itself. A window is where growth is self-limited, the metal's share of the deposit is within 9 at.% of the film's, the precursor doesn't go on depositing with its residues, and no foreign solid is named. One is named only if it's favoured at the end of every dose (in unlimited growth, of the precursor's), among the elements and the incomplete set of compounds, nearly all binary, that were calculated. The face also has to hold over one atom a nm² of each of its foreign elements, even if only in whole ligands, so a solid may be favoured within a window too. Of several, the one that gains most for each of its atoms is named, though another may be more stable. Where the cycles swing, and no solid passes that test in all of them, one that passes it in over half of them is named. All four functionals put every checked deposition from a halide, a carbonyl or RuO4 too far uphill, by about half of its enthalpy's mean size, so a lack of growth, or etching, may be false even where they agree.", "doubt": "The precursor's carbon has no sink in the model's main runs, so any that stays shuts the face, and limits the growth by assumption. A lack of deposition by the precursor alone, or a window's upper end, is therefore no sign that it's stable. In the other limit, if its carbon can also become graphite with no barrier, which may be too easy, the precursor alone first goes on depositing at 300 °C in rev-vdW-DF2. Only bare C atoms and chains become graphite, so any other fragments can jam the face, and delay that by over 100 K. IrO2 or IrO3 leaves as fast as its vapour pressure in the model allows at 325 to 650 °C in rev-vdW-DF2; 500 to 650 °C in r²SCAN+rVV10; 350 to 650 °C in optB88-vdW. That rate is an upper bound, and the pressure can be several powers of ten off, so any etching, onset or end of growth there is unsure. At 200 °C in r²SCAN+rVV10 the cycles don't settle, but swing, and their mean is given. Such swings need the model's uniform layer, and may not be real. Up to 400 °C the film is etched as IrO3 in only some functionals (375 to 400 °C in rev-vdW-DF2; 400 °C in optB88-vdW; 50 to 400 °C in RPBE), so that may be their error. At 50 °C that gas's vapour pressure is about 1e-21 Pa in rev-vdW-DF2, 1e-30 Pa in r²SCAN+rVV10, 1e-22 Pa in optB88-vdW and 1e2 Pa in RPBE.", "rev-vdW-DF2": {"outcomes": {"50 to 350 °C": "self-limited growth", "375 to 650 °C": "etching"}, "°C": [100, 150, 200, 250, 300, 350, 400], "Ir in a cycle": [1.5, 2.5, 2.4, 1.9, 1.7, 1.2, -5.3], "Ir from the precursor alone, with no sink for its carbon": [0, 0, 0, 0, 0, 0, 0], "Ir from the precursor alone, if its residues can form solids, and its carbon graphite, with no barrier": [0, 0, 0, 0, 0.44, 5.4, 28], "C left in broken ligands by its first dose": [19, 18, 18, 17, 17, 17, 16]}, "r²SCAN+rVV10": {"outcomes": {"50 to 150 °C": "no growth of Ir", "175 to 550 °C": "self-limited growth", "575 to 650 °C": "etching"}, "°C": [100, 150, 200, 250, 300, 350, 400], "Ir in a cycle": [0, 0, 2.0, 3.2, 2.6, 2.2, 1.8], "Ir from the precursor alone, with no sink for its carbon": [0, 0, 0, 0, 0, 0, 0], "Ir from the precursor alone, if its residues can form solids, and its carbon graphite, with no barrier": [0, 0, 0, 0, 0, 0.49, 9.8], "still_changing_in_the_last_cycle": "50 to 75 °C", "earlier_cycles_that_did_grow_where_the_last_doesn't,_if_ten_or_more": {"50 °C": 66, "75 °C": 85}, "where_the_layer_swings_from_cycle_to_cycle_so_that_the_last_ones'_mean_is_given": "200 °C", "C left in broken ligands by its first dose": [24, 24, 24, 22, 18, 18, 18], "at_150_°C_where_the_cycles_give_no_growth": {"left_on_each_nm2": {"H*": 13, "CHCCHCHCCH2C*": 3.1, "CCH2CCHCHCC*": 0.31}, "most_limiting_step": "(EtCp)* + H* → EtCpH*, in the dose and purge of H2. Its barrier on the bare face is 1.12 eV. Made ten times faster both ways, it raises the growth a few cycles later from 0.00025 to 0.0011, the most of 35 tried that pile up no residue. Over the last 20 of 200 more cycles the mean growth is 0.0011 with that haste, and 0.00025 without."}}, "optB88-vdW": {"outcomes": {"50 to 375 °C": "self-limited growth", "400 to 650 °C": "etching"}, "°C": [100, 150, 200, 250, 300, 350, 400], "Ir in a cycle": [1.0, 2.5, 2.4, 2.4, 2.2, 1.8, -0.6], "Ir from the precursor alone, with no sink for its carbon": [0, 0, 0, 0, 0, 0, 0], "Ir from the precursor alone, if its residues can form solids, and its carbon graphite, with no barrier": [0, 0, 0, 0, 1.2, 6.7, 44], "C left in broken ligands by its first dose": [18, 18, 17, 17, 17, 17, 16]}, "RPBE": {"outcomes": {"50 to 650 °C": "etching"}, "°C": [100, 150, 200, 250, 300, 350, 400], "Ir in a cycle": [-1500, -16000000, -15000000, -14000000, -12000000, -11000000, -10000000], "Ir from the precursor alone, with no sink for its carbon": [0, 0, 0, 0, 0, 0, 0], "Ir from the precursor alone, if its residues can form solids, and its carbon graphite, with no barrier": [0, 0, 0, 0, 0, 0, 0], "C left in broken ligands by its first dose": [0, 0, 0, 0, 0, 0, 0]}, "rev-vdW-DF2, if every adsorbate crowds every other": {"50 to 150 °C": "self-limited growth", "175 to 225 °C": "self-limited growth, with solid C favoured", "250 to 350 °C": "self-limited growth", "375 to 650 °C": "etching"}}, "one_simulated_cycle": {"about": "Cycle 9 of rev-vdW-DF2's simulation at 200 °C, on each nm². Only the largest amounts are given.", "doses": [{"dose": "Ir(EtCp)(chd)", "gases_given_off_less_taken_up": {"H2(g)": 8.6, "Ir(EtCp)(chd)(g)": -2.4, "C6H6(g)": 2.1}, "left_after_its_purge": {"CHCCHCHC*": 1.3, "CCHCHC*": 0.78, "CCHCHCC*": 0.55, "CHC*": 0.32, "CCH2CCHCHCC*": 0.31, "cyclo[CCCHCHCHCH]*": 0.2}}, {"dose": "O3", "gases_given_off_less_taken_up": {"O2(g)": 26000000, "O3(g)": -18000000, "CO2(g)": 18, "H2O(g)": 5.0}, "left_after_its_purge": {"O*": 13}}, {"dose": "H2", "gases_given_off_less_taken_up": {"H2(g)": -14, "H2O(g)": 13}, "left_after_its_purge": {"H*": 0.081}}]}, "simulated_window_up_to_400_°C": {"rev-vdW-DF2": "50 to 350 °C", "r²SCAN+rVV10": "175 to 400 °C", "optB88-vdW": "50 to 375 °C", "RPBE": "none", "agreement": "The functionals disagree on whether there is one.", "rev-vdW-DF2, if every adsorbate crowds every other": "50 to 150 and 250 to 350 °C", "rev-vdW-DF2, if the steps whose tops weren't found have no barrier": "50 to 350 °C", "what the precursor's own deposition leaves of each window if its carbon can also become graphite with no barrier": {"rev-vdW-DF2": "50 to 275 °C", "r²SCAN+rVV10": "175 to 350 °C", "optB88-vdW": "50 to 275 °C"}, "caveat": "Within rev-vdW-DF2's window, a long dose of the precursor by itself favours solid C. It might go on decomposing on that solid, which the model can't show, so a real window may end far lower.", "solids_within_a_cycle": "At 200 °C rev-vdW-DF2 favours solid C after Ir(EtCp)(chd), by 0.35 eV an atom; and IrO2 after O3, by 0.51 eV an atom. The model keeps such atoms on top, for another dose to remove, so a real film may be less pure, or that solid."}}